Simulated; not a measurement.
{"formula": "Ta5Nb6Rh", "space_group": "Cmmm", "property": "plasma frequency and Fermi velocity", "method": {"name": "r²SCAN", "program": "Our DFT code and BoltzTraP2 26.3.1", "known_error": "In our tests on 28 metals, its plasma frequencies missed the measured ones by 13% in the median and were mostly too high, most of all in the magnets Fe and FeSn, at 1.7 and 2.6 times the measured."}, "notes": ["BoltzTraP2 interpolated the bands from 2948 irreducible k-points. The sums over the Fermi surface are at 300 K, without spin–orbit coupling. The plasma frequency is Drude's, unscreened. All electrons are taken to have one mean free path λ, which isn't calculated. Correlations that make electrons heavier are left out."], "structure": {"cell": {"a": 4.642, "b": 13.817, "c": 6.582}, "sites": [["Ta", "2a", 0, 0, 0], ["Ta", "4i", 0, 0.3345, 0], ["Ta", "4j", 0, 0.332, 0.5], ["Nb", "4l", 0, 0.5, 0.252], ["Nb", "8n", 0, 0.1655, 0.2518], ["Rh", "2d", 0, 0, 0.5]], "relaxed_in": "r²SCAN", "starting_structure": "a calculated one from the Alexandria database"}, "values": {"plasma_frequency_eV": 5.51, "rms_fermi_velocity_1e5_m_per_s": 4.52, "resistivity_times_mean_free_path_1e-16_ohm_m2": 8.1, "lowest_plasma_frequency_eV": 4.59, "highest_plasma_frequency_eV": 6.82, "resistivity_times_mean_free_path_along_best_axis_1e-16_ohm_m2": 5.53, "resistivity_times_mean_free_path_along_worst_axis_1e-16_ohm_m2": 10.7}, "ground_state": {"method": "r²SCAN", "program": "our DFT code", "energy_above_hull_meV_per_atom": 45, "magnetic_order": "none"}, "repeats": [{"of": "a sum over the Fermi surface", "report": ["Fermi surface at 300 K, on the structure that our DFT code relaxed, by BoltzTraP2 on VASP's bands in r²SCAN without spin–orbit coupling.", "The plasma frequency is 6.82 eV along c, 4.85 along a and 4.59 along b, with a root mean square of 5.51. The root-mean-square velocity is 4.52 × 10⁵ m/s. On its own k-mesh and at 300 K, this sum has 1.00 states per eV and atom at the Fermi level.", "With one mean free path for all electrons, the resistivity times that path is 5.53 × 10⁻¹⁶ Ω m² along c, 10.3 along a and 10.7 along b, with a harmonic mean of 8.09.", "Each run chooses its own uniform k-mesh, which here has 21,000 points, so part of any difference from another run may be the mesh's."], "run_times": {"this_calculation": ["BoltzTraP2, band interpolation and Boltzmann transport, 5 runs (12 atoms, 11 bands): from 5 s (72 irreducible k-points) to 55 s (2,948 irreducible k-points) on 4 vCPUs, summing to 92 s."]}}], "notes_on_the_results": {"notes": ["The plasma frequency is 6.82 eV along c, 4.85 along a and 4.59 along b, with a root mean square of 5.51. On their own k-mesh, these sums have 1.00 states per eV and atom at the Fermi level.", "The resistivity times λ is 5.53 × 10⁻¹⁶ Ω m² along c, 10.3 along a and 10.7 along b, with a harmonic mean of 8.10."]}, "run_times": {"this_property": ["Our DFT code, r²SCAN single point with band energies, 11 runs (12 atoms, 192 k-points): from 8 s (bands at 72 k-points) to 26 s (bands at 983 k-points) on 16 vCPUs, summing to 3.3 min.", "BoltzTraP2, band interpolation and Boltzmann transport, 5 runs (12 atoms, 11 bands): from 5 s (72 irreducible k-points) to 53 s (2,948 irreducible k-points) on 4 vCPUs (Intel Xeon), summing to 83 s.", "Together these used 58 vCPU-minutes."]}}